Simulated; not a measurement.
{"formula": "Pd2PtSn2", "space_group": "Cmc2_1", "property": "Mössbauer parameters", "of": {"nucleus": "119Sn"}, "method": {"name": "r²SCAN", "program": "dft", "known_error": "In our tests its isomer shifts missed 27 measured ones by 0.12 mm/s on average, and its splittings were typically a quarter off, and too large for tin(II)."}, "notes": ["The parameters are for atoms at rest. Velocities are for the γ ray of 23.87 keV. The splitting has the sign of eQVzz, for the excited level's tabulated quadrupole moment Q of −132 mb (Stone, IAEA, INDC(NDS)-0833, 2021). A site's number counts its element's sites in the structure's order.", "The isomer shift is against CaSnO₃ or SnO₂, from the density at the nucleus by a straight line that is fitted to the measured shifts of 27 sites. How well it ranks similar crystals hasn't been tested.", "Spin–orbit coupling is left out, which can move the gradients at and beside Pt and Sn. In our tests it moved some heavy elements' by next to nothing, and Bi's in Bi₂Se₃ by over half.", "Where the asymmetry is near 1, the signs and Vzz's axis say little."], "values": {"sites": {"Sn1": {"isomer_shift_mm_per_s": 1.63, "quadrupole_splitting_mm_per_s": -0.99, "Vzz_1e21_V_per_m2": 11.8, "asymmetry": 0.23, "Vzz_axis": "towards a neighbouring Pd"}, "Sn2": {"isomer_shift_mm_per_s": 1.67, "quadrupole_splitting_mm_per_s": 1.33, "Vzz_1e21_V_per_m2": -14.1, "asymmetry": 0.94, "Vzz_axis": "along a"}}, "mean_isomer_shift_mm_per_s": 1.65}, "structure": {"cell": {"a": 4.282, "b": 14.627, "c": 5.724}, "sites": [["Pd", "4a", 0, 0.0342, 0], ["Pd", "4a", 0, 0.1618, 0.4142], ["Pt", "4a", 0, 0.3616, 0.2586], ["Sn", "4a", 0, 0.2168, 0.9573], ["Sn", "4a", 0, 0.4456, 0.7951]], "relaxed_in": "r²SCAN", "starting_structure": "a calculated one from the Alexandria database"}, "ground_state": {"method": "r²SCAN", "program": "dft", "energy_above_hull_meV_per_atom": 79, "magnetic_order": "none"}, "notes_on_the_results": {"notes": ["By Löwdin's projections, Sn1's valence shell holds 1.41 s and 2.62 p electrons, of which the p orbital along the axis of Vzz holds 0.78 electrons, and the two across it 0.92 each on average; Sn2's valence shell holds 1.38 s and 2.70 p electrons, of which the p orbital along the axis of Vzz holds 1.00 electrons, and the two across it 0.85 each on average. These counts move charge from anions to cations, so they compare only between sites with like neighbours, and to about 0.03 electron. In our tests an imbalance of under 0.2 electron followed the gradient poorly. In a few test crystals an s electron was worth about +3.6 mm/s of shift, and a p electron −0.4."]}, "run_times": {"this_property": ["r²SCAN single point with electric field gradients, 2 runs (10 atoms): 27 s (1,050 k-points) and 50 s (2,240 k-points) on 16 vCPUs (AMD EPYC).", "r²SCAN single point (10 atoms, 480 k-points): 64 s on 4 vCPUs (AMD EPYC).", "Together these used 25 vCPU-minutes."]}}